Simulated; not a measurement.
{"formula": "Sr2Al(CO3)F5", "space_group": "P2_1/c", "property": "orbital make-up of the electronic states", "method": {"name": "r²SCAN, with Löwdin's projections of the states", "program": "our DFT code", "known_error": "In our tests on 61 crystals, our DFT code and VASP agreed within 0.05 eV on a centre and 1 point on a share nine times in ten, but another choice of orbitals often changes a share by 10 to 60% of itself, and typically moves a centre by 0.1 eV, or by 0.3 for an early metal's d and 0.7 for a metal's p."}, "notes": ["Our DFT code projects the states on free atoms' orbitals, made orthogonal by Löwdin's method, and our own script averages over energy, so counts and shares are approximate.", "A shell's centre is the mean energy of the middle 80% of its filled states, over all its element's atoms, and its marks are the means around their 10% and 90% points. Its count includes its share of the bonds, so a formally empty shell has one too.", "What a shell has below the lowest energy that is counted, as in the 2s bands of N, O and F, is left out, so its count can be short.", "Energies are from the valence-band top, and states are counted down to −12 eV. A shell may have gaps between its marks, so its centre is a mean and needn't be a level. Weight in a distant band can pull a mark far out, and the centre too.", "The shares of the highest filled and the lowest empty state are means over any states that are degenerate with them. Those within 0.3 eV can differ, since a flatter band nearby can outweigh that state.", "The rest of the states lies in shells that aren't named, such as most elements' outer s, or in no orbital, as between the atoms. At the lowest empty state it is so large that the named shells are a poor description. Most metals' empty p shells aren't projected on, so their neighbours' counts and shares take in part of that weight.", "The empty d shell of Sr is projected on for the shares, and not for the counts.", "The d shell of Sr is wide enough to take in part of the neighbours' states, so its weight in the filled states can be too high.", "The remaining notes are on the crystal's structure and ground state.", "The gap in r²SCAN is typically 20 to 30% too narrow, by our tests."], "values": {"filled_shells": {"Al 3p": {"electrons_per_atom": 0.5, "centre_eV": -5.04, "lower_mark_eV": -7.6, "upper_mark_eV": -3.2}, "C 2p": {"electrons_per_atom": 1.4, "centre_eV": -5.69, "lower_mark_eV": -6.4, "upper_mark_eV": -4.9}, "O 2p": {"electrons_per_atom": 4.9, "centre_eV": -2.82, "lower_mark_eV": -6.9, "upper_mark_eV": -0.5}, "F 2p": {"electrons_per_atom": 5.7, "centre_eV": -3.54, "lower_mark_eV": -5.2, "upper_mark_eV": -2.5}}, "shares_within_0.3_eV_of_the_valence_band_top_percent": {"O 2p": 94, "Sr 4d": 3, "F 2p": 1, "the rest": 1}, "shares_within_0.3_eV_of_the_conduction_band_bottom_percent": {"C 2p": 49, "O 2p": 29, "Sr 4d": 12, "Al 3p": 1, "F 2p": 1, "the rest": 9}, "shares_of_the_highest_filled_state_percent": {"O 2p": 97, "Sr 4d": 1, "F 2p": 1, "the rest": 1}, "shares_of_the_lowest_empty_state_percent": {"Sr 4d": 2, "C 2p": 1, "the rest": 97}}, "structure": {"cell": {"a": 5.466, "b": 8.672, "c": 13.449, "beta": 105.09}, "sites": [["Sr", "4e", 0.1936, 0.1099, 0.4023], ["Sr", "4e", 0.1949, 0.6394, 0.4112], ["Al", "4e", 0.3016, 0.6286, 0.6685], ["C", "4e", 0.3254, 0.1254, 0.6403], ["O", "4e", 0.0905, 0.1214, 0.589], ["O", "4e", 0.3808, 0.1298, 0.7391], ["O", "4e", 0.4971, 0.1247, 0.5906], ["F", "4e", 0.0115, 0.1285, 0.9304], ["F", "4e", 0.1706, 0.7251, 0.2336], ["F", "4e", 0.1762, 0.0277, 0.2266], ["F", "4e", 0.3884, 0.722, 0.0893], ["F", "4e", 0.4086, 0.0073, 0.0869]], "relaxed_in": "r²SCAN", "starting_structure": "a measured one from the Crystallography Open Database"}, "ground_state": {"method": "r²SCAN", "program": "our DFT code", "energy_above_hull_meV_per_atom": 0, "magnetic_order": "none"}, "run_times": {"this_property": ["Our DFT code, r²SCAN single point with density of states, 2 runs (48 atoms, 45 k-points, 350-point k-mesh for the density of states): 99 s to 2.2 min each on 16 vCPUs (AMD EPYC).", "Of these, the runs added for the analysis of the shells (methods run: r²SCAN) used 35 vCPU-minutes.", "Of these, the runs added for the analysis of the band edges (methods run: r²SCAN) used 26 vCPU-minutes.", "A calculation may also rest on runs that weren't added for it."]}}